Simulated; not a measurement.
{"fragment": "CH3C(CH)NH2", "formula": "C3H6N", "face": "CoSi₂(110)", "about": "Part of a network of reactions for the thermal atomic layer deposition of CoSi2 on itself. The slab was cut from the crystal at rev-vdW-DF2's lattice (a = 5.349 Å), and is 7.6 Å thick, with its lowest 60% of atoms held and Co and Si outermost. In rev-vdW-DF2 its surface energy is 16% above that of the lowest face that was tried, (111), at chemical potentials midway between those of the film's equilibria with its two neighbouring solids. In rev-vdW-DF2's tests of this slab with Cl, CO and an adatom, a finer k-mesh than the energies' moved an energy of adsorption by up to 0.03 eV (1.8%), a wider cell (where the site was the same) by 0.02 eV (1.3%), and more held layers by 0.03 eV (1.8%), where the percentages are of those energies' mean size.", "method": "Plane-wave PAW DFT. rev-vdW-DF2 made the structures and vibrations, from starts that learned potentials proposed, and r²SCAN+rVV10, optB88-vdW and RPBE are single points on those structures. optB88-vdW is close kin to rev-vdW-DF2, so their agreement shows little, and RPBE has no dispersion, so it binds large fragments too weakly. A star marks what is adsorbed. Each fragment is alone in its cell on a clean face, where a film that grows is crowded and rough. Energies are electronic, with no zero-point energy unless they say so. The slab is Co30Si60, with its lowest 54 atoms held, in a cell of 1.21 nm² by 25 Å, with a dipole correction. Its k-mesh is 2×2 shifted for structures and 3×3 shifted for energies, which are extrapolated from a Gaussian smearing of 0.2 eV. Each energy had a search for lower electronic states. rev-vdW-DF2's also tested for a magnet, and the other methods have spin only where it found one. Free molecules and solids were relaxed in rev-vdW-DF2 too, in cells and meshes of their own, and each method has one cutoff for them and the slab. Atoms count as bonded within 1.22 times the sum of their covalent radii plus 0.1 Å, and hollows of different stacking aren't told apart. Wavenumbers are with the slab held still, so by the reduced mass the stretch of a bond to one of its atoms is too low, by up to about half where that atom is much the lighter.", "search": "The learned potential PET-MAD relaxed 112 starts, which were made by docking it at random sites. It then tried 64 changes to the lowest. Another learned potential relaxed 144 more starts. DFT relaxed 5 of the proposed structures.", "known_errors": ["Against 9 binding energies of H, O and small molecules on Ru, Rh and Ir, derived from measurements, the mean absolute error was 0.33 eV (29% of the mean size) in rev-vdW-DF2, 0.49 (43%) in r²SCAN+rVV10, 0.33 (29%) in optB88-vdW and 0.29 (25%) in RPBE. In rev-vdW-DF2, all of them were too strong. RPBE's error is mostly that of NH₃ and two alkanes, which it binds too weakly or not at all. In rev-vdW-DF2, 7 differences between them of over 0.2 eV (0.61 on average) were 25% off, and 100% had the right sign. So rev-vdW-DF2 missed our pass mark (0.2 eV and 25%, with differences under 50% off and 85% right in sign). Trends between faces are barely tested. No measured case had a halogen, a precursor or a large ligand, or was on Mo or a compound.", "A random 75 early fragments were searched again, about three times as hard and from another seed. In rev-vdW-DF2 that found a state over 0.1 eV lower (3% of a mean formation energy) in 6 of them, by at most 0.8 eV. The larger ones among them had had about 50 to 65 starts on PET-MAD, where later ones have 112."], "first_starts_that_became_something_else_on_PET-MAD": {"CH3C(C)NH2* + H*": 1}, "formation_energy_eV": {"reaction": "3 CH4(g) + NH3(g) → CH3C(CH)NH2* + 4.5 H2(g)", "rev-vdW-DF2": 1.97, "r²SCAN+rVV10": 2.07, "optB88-vdW": 2.0, "RPBE": 3.4, "range": "1.43 eV, 61% of their mean size (0.10 eV without RPBE)", "signs": "agree"}, "in_rev-vdW-DF2": {"bonded": "C to 1 Co and 1 Si; C to 1 Co; N to 1 Si", "bonds_to_the_slab_Å": {"C1–Si(s)": [1.87], "C1–Co(s)": [2.04], "C3–Co(s)": [2.04], "N8–Si(s)": [1.96]}, "own_bonds_Å": {"C1–C3": 1.43, "C3–C4": 1.5, "C3–N8": 1.5}, "bader_charge_e": -1.0, "bader_charges_e": {"C1": -0.82, "C3": 0.13, "C4": 0.03, "N8": -1.19}, "work_function_eV": {"clean": 5.09, "with_it": 4.18}, "d_band_centre_of_the_bonded_atoms_when_clean_eV": -1.17, "largest_move_of_a_slab_atom_Å": 0.3, "poses_and_their_eV_above_it_on_the_structures_mesh": [["C to 1 Co and 1 Si; C to 1 Co; N to 1 Si", 0.0], ["C to 1 Co and 1 Si", 0.23], ["C to 2 Si", 0.24], ["C to 1 Si; N to 1 Co", 0.37]], "structure_Å": "C1 0.00 0.00 1.51; H2 0.63 0.75 2.00; C3 -1.34 -0.11 1.98; C4 -1.81 0.63 3.20; H5 -1.57 0.07 4.12; H6 -2.90 0.79 3.18; H7 -1.33 1.61 3.26; N8 -2.07 -1.41 1.78; H9 -3.08 -1.25 1.92; H10 -1.77 -2.16 2.44; Co(s) -1.33 0.63 0.08; Si(s) 0.60 -1.01 0.05; Si(s) -1.73 -1.82 -0.11"}, "run_times": ["a search for a fragment's poses with the learned potential PET-MAD (100 atoms): 653 s on 16 vCPUs (AMD EPYC).", "relaxations with a learned potential, and not DFT (100 atoms): 27 s on one shared H100.", "rev-vdW-DF2 relaxation of a slab, 6 runs (90 to 100 atoms): 25 to 309 s each on 16 vCPUs (AMD EPYC, Intel Xeon).", "rev-vdW-DF2 single point on a slab, with a search for lower electronic states, 3 runs (90 to 100 atoms): 59 to 470 s each on 16 vCPUs (AMD EPYC, Intel Xeon).", "r²SCAN+rVV10 single point on a slab, with a search for lower electronic states, 2 runs (90 to 100 atoms): 132 to 150 s each on 16 vCPUs (AMD EPYC).", "optB88-vdW single point on a slab, with a search for lower electronic states, 2 runs (90 to 100 atoms): 106 to 154 s each on 16 vCPUs (Intel Xeon).", "RPBE single point on a slab, with a search for lower electronic states, 2 runs (90 to 100 atoms): 38 to 51 s each on 16 vCPUs (AMD EPYC).", "rev-vdW-DF2 force constants of an adsorbate by finite differences in the DFT code, 2 runs (100 atoms): 563 to 1,623 s each on 16 vCPUs (AMD EPYC, Intel Xeon)."]}